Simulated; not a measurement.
{"formula": "Y4BTe3", "space_group": "Cmmm", "property": "plasma frequency and Fermi velocity", "method": {"name": "r²SCAN+rVV10", "program": "The DFT code and BoltzTraP2 26.3.1", "known_error": "In our tests on 28 metals, its plasma frequencies missed the measured ones by 13% in the median and were mostly too high, most of all in the magnets Fe and FeSn, at 1.7 and 2.6 times the measured."}, "notes": ["BoltzTraP2 interpolated the bands from 176 irreducible k-points. The sums over the Fermi surface are at 300 K, without spin–orbit coupling. The plasma frequency is Drude's, unscreened. All electrons are taken to have one mean free path λ, which isn't calculated. Correlations that make electrons heavier are left out."], "values": {"plasma_frequency_eV": 2.99, "rms_fermi_velocity_1e5_m_per_s": 5.69, "resistivity_times_mean_free_path_1e-16_ohm_m2": 32.3, "lowest_plasma_frequency_eV": 2.46, "highest_plasma_frequency_eV": 3.38, "resistivity_times_mean_free_path_along_best_axis_1e-16_ohm_m2": 27.2, "resistivity_times_mean_free_path_along_worst_axis_1e-16_ohm_m2": 41.7}, "structure": {"cell": {"a": 8.624, "b": 12.046, "c": 4.138}, "sites": [["Y", "4g", 0.2924, 0, 0], ["Y", "4j", 0, 0.2832, 0.5], ["B", "2c", 0.5, 0, 0.5], ["Te", "2d", 0, 0, 0.5], ["Te", "4e", 0.25, 0.25, 0]], "relaxed_in": "r²SCAN+rVV10", "starting_structure": "a calculated one from the Alexandria database"}, "ground_state": {"method": "r²SCAN+rVV10", "program": "dft", "energy_above_hull_meV_per_atom": 43, "magnetic_order": "none"}, "notes_on_the_results": {"notes": ["The plasma frequency is 3.38 eV along c, 3.08 along a and 2.46 along b, with a root mean square of 2.99. On their own k-mesh, these sums have 0.28 states per eV and atom at the Fermi level.", "The resistivity times λ is 27.2 × 10⁻¹⁶ Ω m² along c, 31.0 along a and 41.7 along b, with a harmonic mean of 32.3."]}, "run_times": {"this_property": ["r²SCAN+rVV10 single point with band energies, 3 runs (8 atoms, 240 k-points): from 9 s (bands at 64 k-points) to 18 s (bands at 320 k-points) on 16 vCPUs (AMD EPYC), summing to 38 s.", "BoltzTraP2, band interpolation and Boltzmann transport, 2 runs (8 atoms, 2 bands): 2 s (64 irreducible k-points) and 2 s (176 irreducible k-points) on 4 vCPUs (Intel Xeon).", "Together these used 10 vCPU-minutes."]}}